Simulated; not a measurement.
{"formula": "PdAu2Sn2Sb2", "space_group": "C2/m", "property": "Mössbauer parameters", "of": {"nucleus": "197Au"}, "method": {"name": "r²SCAN", "program": "dft", "known_error": "Those of linear gold(I) were 11 to 38% too small, and those of square-planar gold(III) up to 1.9 mm/s off, most of all where the measured one is near zero."}, "notes": ["Spin–orbit coupling is left out, which can move the gradients at and beside Au, Sn and Sb. In our tests it moved some heavy elements' by next to nothing, and Bi's in Bi₂Se₃ by over half.", "The line was fitted to shifts from −1.47 to +2.45 mm/s, so one outside that range may be further off."], "values": {"sites": {"Au": {"isomer_shift_mm_per_s": null, "quadrupole_splitting_mm_per_s": 0.83, "Vzz_1e21_V_per_m2": 7.78, "asymmetry": 0.02, "Vzz_axis": "towards a neighbouring Sn"}}}, "structure": {"cell": {"a": 12.838, "b": 4.293, "c": 7.039, "beta": 122.92}, "sites": [["Pd", "2a", 0, 0, 0], ["Au", "4i", 0.2676, 0, 0.281], ["Sn", "4i", 0.3711, 0, 0.0234], ["Sb", "4i", 0.1036, 0, 0.4541]], "relaxed_in": "r²SCAN", "starting_structure": "a calculated one from the Alexandria database"}, "ground_state": {"method": "r²SCAN", "program": "dft", "energy_above_hull_meV_per_atom": 15, "magnetic_order": "none"}, "notes_on_the_results": {"notes": ["The parameters are for atoms at rest. Velocities are for the γ ray of 77.3 keV. The splitting has the sign of eQVzz, for the ground level's tabulated quadrupole moment Q of +547 mb (Stone, IAEA, INDC(NDS)-0833, 2021).", "At Au the isomer shift comes out as +3.02 mm/s.", "By Löwdin's projections in the DFT code, Au's d orbitals hold 9.59 electrons, and dxy + dx²−y² − (dxz + dyz)/2 − dz² is −0.01, with z along the axis of Vzz. These counts move charge from anions to cations, so they compare only between sites with like neighbours, and to about 0.03 electron. A positive imbalance makes Vzz more positive, but uneven p orbitals, which aren't counted, often outweigh it.", "The isomer shift is against a source in Pt, from the density at the nucleus by a straight line that is fitted to the measured shifts of 12 sites. It misses those by nearly a fifth of their range, so the shift isn't given as a value."]}, "run_times": {"this_property": ["r²SCAN single point with electric field gradients (7 atoms, 2,400 k-points): 30 s on 16 vCPUs (Intel Xeon).", "r²SCAN single point with electric field gradients on a coarser k-mesh as a check (7 atoms, 1,215 k-points): 2.3 min on 4 vCPUs (Intel Xeon).", "r²SCAN single point (7 atoms, 576 k-points): 14 s on 16 vCPUs (AMD EPYC).", "Together these used 21 vCPU-minutes."]}}